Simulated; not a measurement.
{"formula": "Ba6SbB3S12", "space_group": "P2_1/c", "property": "relaxed structure and ground state", "method": {"name": "r²SCAN+rVV10", "program": "dft", "spin_orbit_shift_from": {"band gap": "r²SCAN+rVV10+SOC", "formation energy": "r²SCAN+rVV10+SOC"}, "in_general": "The crystal is relaxed with density functional theory in a plane-wave PAW code, using r²SCAN+rVV10, with spin. That is r²SCAN, a meta-GGA functional, with the nonlocal rVV10 term for dispersion forces. DFT starts from a learned potential's guess (PET-MAD or PET-OMat) where that lies near the starting structure, and from the starting structure too where the guess goes far. A few collinear magnetic orders are tried wherever a moment survives, and the relaxation keeps the starting symmetry unless such an order lowers it. All this is at 0 K, for perfectly ordered crystals, without zero-point energy, spin–orbit coupling or a Hubbard U."}, "values": {"volume_Å3_per_atom": 25.43, "density_g_per_cm3": 4.05, "formation_energy_eV_per_atom": -1.664, "cohesive_energy_eV_per_atom": 4.94, "band_gap_eV": 2.81, "least_direct_gap_eV": 2.81, "formation_energy_with_spin_orbit_eV_per_atom": -1.663, "band_gap_with_spin_orbit_eV": 2.8, "magnetic_order": "none"}, "structure": {"cell": {"a": 12.895, "b": 21.103, "c": 8.396, "beta": 101.65}, "sites": [["Ba", "4e", 0.0121, 0.1588, 0.3728], ["Ba", "4e", 0.1091, 0.6316, 0.658], ["Ba", "4e", 0.2642, 0.0825, 0.0585], ["Ba", "4e", 0.2694, 0.0129, 0.5495], ["Ba", "4e", 0.3678, 0.6376, 0.4047], ["Ba", "4e", 0.485, 0.6669, 0.9702], ["Sb", "4e", 0.2607, 0.248, 0.2368], ["B", "4e", 0.0568, 0.0056, 0.7688], ["B", "4e", 0.2357, 0.7201, 0.0274], ["B", "4e", 0.471, 0.5315, 0.7335], ["S", "4e", 0.0784, 0.0194, 0.2382], ["S", "4e", 0.0922, 0.0849, 0.71], ["S", "4e", 0.1119, 0.2046, 0.0369], ["S", "4e", 0.1317, 0.7384, 0.3929], ["S", "4e", 0.1654, 0.5483, 0.3458], ["S", "4e", 0.2301, 0.6343, 0.0315], ["S", "4e", 0.2636, 0.1536, 0.4172], ["S", "4e", 0.3359, 0.5566, 0.7295], ["S", "4e", 0.3447, 0.7397, 0.6598], ["S", "4e", 0.4096, 0.2062, 0.1272], ["S", "4e", 0.4344, 0.4113, 0.315], ["S", "4e", 0.4939, 0.5493, 0.2042]], "relaxed_in": "r²SCAN+rVV10", "starting_structure": "a measured one from the Crystallography Open Database", "before_relaxation": {"space_group": "P2_1/c", "cell": {"a": 12.925, "b": 21.139, "c": 8.419, "beta": 101.74}, "sites": [["Ba", "4e", 0.0126, 0.159, 0.3737], ["Ba", "4e", 0.1091, 0.6313, 0.6559], ["Ba", "4e", 0.2638, 0.0829, 0.0563], ["Ba", "4e", 0.2687, 0.0124, 0.5466], ["Ba", "4e", 0.3694, 0.6373, 0.403], ["Ba", "4e", 0.4865, 0.667, 0.9672], ["Sb", "4e", 0.2602, 0.2471, 0.2368], ["B", "4e", 0.0562, 0.0051, 0.7679], ["B", "4e", 0.2359, 0.7206, 0.0245], ["B", "4e", 0.4715, 0.5309, 0.734], ["S", "4e", 0.0785, 0.0196, 0.2357], ["S", "4e", 0.0914, 0.0843, 0.7092], ["S", "4e", 0.1116, 0.2049, 0.0375], ["S", "4e", 0.1332, 0.7378, 0.3924], ["S", "4e", 0.1647, 0.5492, 0.3426], ["S", "4e", 0.2311, 0.6351, 0.0287], ["S", "4e", 0.2633, 0.1532, 0.4149], ["S", "4e", 0.3364, 0.5559, 0.7263], ["S", "4e", 0.3461, 0.7396, 0.6566], ["S", "4e", 0.4083, 0.2063, 0.1268], ["S", "4e", 0.4335, 0.4127, 0.3144], ["S", "4e", 0.4939, 0.5497, 0.2012]]}}, "measured": ["The calculation began from the structure of COD 4342932 (Li et al., Inorganic Chemistry, 2015, doi:10.1021/acs.inorgchem.5b00189)."], "notes_on_the_results": {"notes": ["Relaxed Ba₆SbB₃S₁₂: space group P2_1/c, 88 atoms in the primitive cell, 25.43 Å³ per atom, 4.05 g/cm³", "Neighbours: Ba1 has 9 S at 3.09 to 3.67 Å. Ba2 has 9 S (8 at 3.18 to 3.36 and 1 at 3.80 Å) [1 more S at 4.39 Å]. Ba3 and Ba6 have 9 S at 3.15 to 3.50 Å. Ba4 has 8 S at 3.15 to 3.32 Å. Ba5 has 9 S at 3.10 to 3.70 Å. Sb has 3 S (2 at 2.46 and 1 at 2.50 Å) [SbS₃ trigonal pyramid]. B1, B2 and B3 have 3 S at 1.80 to 1.83 Å. S1, S2, S11 and S12 have 1 B at 1.81 to 1.83 Å and 4 Ba at 3.15 to 3.42 Å. S3, S7 and S10 have 1 Sb at 2.46 to 2.50 Å and 4 Ba at 3.17 to 3.48 Å. S4, S5, S6 and S8 have 1 B at 1.80 to 1.82 Å and 5 Ba at 3.09 to 3.70 Å. S9 has 1 B at 1.82 Å and 5 Ba (4 at 3.10 to 3.29 and 1 at 3.80 Å). The shortest Ba–B distance is 3.47 Å and Ba–Sb 3.80 Å.", "Formation energy: −1.664 eV per atom, from bcc Ba (space group Im-3m), rhombohedral Sb (space group R-3m), α-rhombohedral B (space group R-3m) and orthorhombic S₈ (space group Fddd).", "Magnetism: no moments survive from a start with parallel spins.", "Band gap (r²SCAN+rVV10): 2.81 eV, direct, at a point near k = (0.15, 0, −0.16). The valence bands are as high at a point near k = (0.23, 0, −0.39), to within 0.01 eV. Here k is in the reciprocal axes of the conventional cell.", "Band gap in r²SCAN+rVV10, with spin–orbit coupling: 2.80 eV, against 2.81 eV without it. With it the gap is direct, or nearly so.", "In r²SCAN+rVV10 the coupling raises the formation energy by 0.001 eV per atom, to −1.663."]}, "run_times": {"this_calculation": ["The learned potential PET-MAD, first guess at the structure, which DFT may not use (88 atoms): 20 s on 4 vCPUs (AMD EPYC).", "r²SCAN+rVV10 single point, 3 runs (88 atoms): from 46 s (24 k-points) to 59 s (6 k-points, spin-polarised) on 16 vCPUs (AMD EPYC), summing to 2.6 min.", "r²SCAN+rVV10 relaxation (88 atoms, 6 k-points, 7 steps): 54 s on 16 vCPUs (AMD EPYC).", "r²SCAN+rVV10 single point with band energies, 3 runs (88 atoms, 6 k-points): from 69 s (bands at 27 k-points) to 4.5 min (bands at 42 k-points) on 16 vCPUs (AMD EPYC), summing to 7.1 min.", "r²SCAN+rVV10+SOC single point with band energies (88 atoms, 6 k-points, bands at 14 k-points): 2.9 min on 16 vCPUs (AMD EPYC).", "Together these used 3.6 vCPU-hours."]}}